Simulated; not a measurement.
{"formula": "MgCd7O8", "space_group": "P3m1", "property": "Seebeck coefficient against doping and temperature", "of": {"carriers": "holes"}, "method": {"name": "Boltzmann equation at a constant relaxation time, on r²SCAN's bands with spin–orbit coupling", "program": "The DFT code and BoltzTraP2 26.3.1", "known_error": "In our tests on 18 doped crystals with gaps under 1 eV in r²SCAN, it missed 76 measured coefficients by 24 μV/K in the median, and nine in ten by under 100."}, "notes": ["BoltzTraP2 interpolated the bands from 54 k-points that symmetry leaves distinct, and misses further points near the edges by about 1 meV.", "The undoped values hang on the gap, and the coefficient above all on the assumption that electrons and holes have the same relaxation time. At 300 K they hold only for a perfect crystal, since a real one's defects can outnumber so few carriers. At 300 K the coefficient can be tens of μV/K off, since the sums count no state over 18 kT from the Fermi level.", "Each mass is that of one parabolic band with as many holes and the same conductivity or Seebeck coefficient. Those are of the holes alone, and count the undoped crystal's own among them.", "The values without an axis are for grains of all orientations side by side.", "While one sign of carrier conducts, the coefficient depends on how the relaxation time changes with energy, and not on its length. The second set of values has scattering in proportion to the density of states, which in doped crystals missed measurements by more, nearly always falling short, and sometimes had the wrong sign.", "Doping only moves the Fermi level in the static crystal's bands, which is crude at 10²¹ per cm³. Phonon drag and polarons are left out, and whether the crystal can be so doped or so heated isn't calculated.", "The remaining notes are on the crystal's structure and ground state.", "The gap of an oxide of Zn, Cd, In or tetravalent Sn in r²SCAN is often half the real one."], "caution": "Some of these results are doubtful; see the notes after them.", "structure": {"cell": {"a": 7.184, "c": 5.597}, "sites": [["Mg", "1a", 0, 0, 0], ["Cd", "1b", "1/3", "2/3", 0.4919], ["Cd", "3d", 0.5026, 0.4974, 0.9916], ["Cd", "3d", 0.8376, 0.1624, 0.498], ["O", "1a", 0, 0, 0.3512], ["O", "1b", "1/3", "2/3", 0.8873], ["O", "3d", 0.5019, 0.4981, 0.3877], ["O", "3d", 0.8464, 0.1536, 0.8947]], "relaxed_in": "r²SCAN", "starting_structure": "a calculated one, made by putting other elements into a structure from the Materials Project or the Crystallography Open Database and relaxing it with the learned potential PET-OMat"}, "values": {"net_doping_per_cm3": [1e+18, 1e+19, 1e+20, 1e+21], "seebeck_coefficient_microvolt_per_K": {"300 K": [635, 439, 253, 98], "600 K": [25, 523, 346, 162], "900 K": [-227, 26, 377, 201]}, "seebeck_coefficient_with_scattering_by_density_of_states_microvolt_per_K": {"300 K": [506, 314, 157, 54], "600 K": [-459, -210, 246, 103], "900 K": [-240, -319, -202, 129]}, "seebeck_coefficient_by_axis_microvolt_per_K": {"a": {"300 K": [631, 435, 250, 97], "600 K": [62, 522, 342, 159], "900 K": [-217, 50, 373, 194]}, "c": {"300 K": [653, 456, 264, 102], "600 K": [-81, 527, 357, 174], "900 K": [-250, -39, 392, 224]}}, "conductivity_over_relaxation_time_1e18_per_ohm_m_s": {"300 K": [0.013, 0.13, 1.2, 12], "600 K": [0.029, 0.12, 1.1, 11], "900 K": [0.43, 0.26, 1.0, 9.4]}, "conductivity_over_relaxation_time_by_axis_1e18_per_ohm_m_s": {"a": {"300 K": [0.015, 0.15, 1.5, 14], "600 K": [0.032, 0.14, 1.3, 13], "900 K": [0.46, 0.28, 1.2, 11]}, "c": {"300 K": [0.0071, 0.072, 0.73, 7.7], "600 K": [0.022, 0.074, 0.72, 7.1], "900 K": [0.39, 0.21, 0.7, 6.6]}}, "undoped_seebeck_coefficient_microvolt_per_K": {"300 K": -715, "600 K": -349, "900 K": -236}, "undoped_seebeck_coefficient_with_scattering_by_density_of_states_microvolt_per_K": {"300 K": -782, "600 K": -363, "900 K": -228}, "undoped_seebeck_coefficient_by_axis_microvolt_per_K": {"a": {"300 K": -696, "600 K": -338, "900 K": -228}, "c": {"300 K": -761, "600 K": -375, "900 K": -254}}, "undoped_conductivity_over_relaxation_time_1e18_per_ohm_m_s": {"300 K": 0.00016, "600 K": 0.057, "900 K": 0.49}, "undoped_conductivity_over_relaxation_time_by_axis_1e18_per_ohm_m_s": {"a": {"300 K": 0.00018, "600 K": 0.06, "900 K": 0.51}, "c": {"300 K": 0.00014, "600 K": 0.051, "900 K": 0.44}}, "undoped_carriers_of_each_sign_per_cm3": {"300 K": 790000000000000.0, "600 K": 3.2e+17, "900 K": 3.2e+18}, "fermi_level_below_the_valence_band_top_eV": {"300 K": [-0.11, -0.05, 0.01, 0.12], "600 K": [-0.29, -0.18, -0.06, 0.09], "900 K": [-0.41, -0.33, -0.15, 0.05]}, "conductivity_mass_in_electron_masses": {"300 K": [2.2, 2.2, 2.3, 2.4], "600 K": [2.5, 2.5, 2.5, 2.6], "900 K": [2.8, 2.8, 2.8, 3.0]}, "seebeck_mass_in_electron_masses": {"300 K": [3.0, 3.0, 3.2, 3.5], "600 K": [3.4, 3.4, 3.4, 3.4], "900 K": [3.3, 3.3, 3.3, 3.2]}, "highest_power_factor_over_relaxation_time_1e10_W_per_m_K2_s": {"300 K": 12, "600 K": 28, "900 K": 38}, "doping_at_that_power_factor_per_cm3": {"300 K": 6e+20, "600 K": 1e+21, "900 K": 1e+21}, "seebeck_coefficient_at_that_power_factor_microvolt_per_K": {"300 K": 127, "600 K": 162, "900 K": 201}, "gap_of_these_bands_eV": 0.49}, "ground_state": {"method": "r²SCAN", "program": "dft", "energy_above_hull_meV_per_atom": 89, "magnetic_order": "none"}, "notes_on_the_results": {"notes": ["The undoped crystal's own electrons and holes change the coefficient by 10 μV/K or more up to 10¹⁹ per cm³ at 600 K and up to 10²⁰ at 900 K, and the second set's often at heavier doping and lower temperature too. Those values, of which some even have their sign reversed, hang on the gap, and on giving electrons and holes the same relaxation time. r²SCAN usually makes a gap too narrow. HSE06 gives these bands a gap of 1.45 eV.", "The bands have a gap of 0.49 eV, against a gap of 0.51 eV without spin–orbit coupling.", "Within 0.3 eV of their top, the valence bands have maxima at Γ (one valley), at Γ (one valley, 0.04 eV lower) and at Γ (one valley, 0.21 eV lower).", "The highest power factor is sought among the dopings of 10¹⁷ to 10²¹ per cm³ that give the coefficient the carriers' own sign, and leave the Fermi level within 0.5 eV of the gap. At 600 and 900 K it is still rising at one of those limits."]}, "run_times": {"this_property": ["r²SCAN+SOC single point with band energies, 3 runs (16 atoms, 96 k-points): from 22 s (bands at 15 k-points) to 41 s (bands at 32 k-points) on 16 vCPUs (AMD EPYC), summing to 92 s.", "BoltzTraP2, band interpolation and Boltzmann transport (16 atoms, 24 bands, 54 irreducible k-points): 6 s on 4 vCPUs (AMD EPYC).", "BoltzTraP2, band interpolation and search for valleys (16 atoms, 24 bands, 54 irreducible k-points): 3 s on 4 vCPUs (AMD EPYC).", "Together these used 25 vCPU-minutes."]}}